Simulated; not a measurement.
{"material": "amorphous Ta₂O₅", "defect": "Co in place of Ta", "method": "These results are calculated by density functional theory, in the hybrid HSE06 unless a key names another functional. The film is modelled by 6 periodic cells, with no surface, which were chosen from 8 for a low energy and a wide gap. First the learned potential PET-MAD-S 1.6 quenched them from the melt at about 70 K/ps, with springs to keep hot anions from pairing. r²SCAN then aged each by keeping whichever of over 100 local disturbances lowered it, and r²SCAN+rVV10 relaxed it to zero stress. Plain r²SCAN then relaxed its atoms once more. Each site is a random Ta atom of a cell. The film only relaxes about the defect, and isn't melted or annealed with it, so an impurity that was there during growth may be bonded otherwise. Our plane-wave PAW DFT code relaxed each charge at fixed volume and spin, first in r²SCAN (500 eV) from distorted starts and from the neighbouring charges' structures, and then in HSE06 (450 eV) from the best of those, at Γ. Spin–orbit coupling and zero-point motion are left out. Charged cells have Kumagai and Oba's correction, and vertical levels that of Gake et al., both in our own code, with the film's dielectric constants from perturbation theory in r²SCAN, at Γ in one to three of its cells.", "known_error": "In our tests, mostly on vacancies, H and main-group guests in oxides and nitrides, a site's thermodynamic level in HSE06 moved by 0.05 eV in VASP at the same structures (root mean square), by 0.2 in a cell four times as large, and by 0.2 with 60% more starts, which moved a mean of six sites by 0.1. Most hardly moved, and a few by 1 eV or more. Those starts moved HSE06's vertical levels by 0.4 eV, and formation energies in both HSE06 and r²SCAN by 0.2, apart from two sites in Si₃N₄. Where we compared them, HSE06's gaps of such cells lay from about 1.5 eV under measured ones (SiO₂ and AlN) to about 1 over (Nb₂O₅), so whether a level near an edge is in a real film's gap isn't settled.", "check_against_measurements": "In HSE06, eleven vertical levels in amorphous oxides were 0.9 eV from measured absorption, photoemission and detrapping energies (root mean square), which misses our bar of 0.6, though an absorption also has the attraction that these leave out. The error in a change was 1.2 eV, against 2.1 for predicting none. HSE06's thermodynamic levels in two silicate glasses failed against redox potentials in melts: under 80% of pairs were in order, and changes were worse than predicting none. A melt compensates each charge and these cells don't, and the errors follow the defect's charge, by about 1 eV for each unit.", "definitions": "A level is the Fermi level at which two relaxed charges are equal in energy, whatever barrier lies between them. A vertical level keeps the atoms of its first charge, and has no attraction between electron and hole. Each method's edges are its own highest filled and lowest empty levels of the same cell with nothing added. They can be tail states, and they and the film's own traps can lie on the miscoordinated atoms that a fast quench leaves. U is the level at which a charge gains an electron less that at which it loses one. It is given only at sites where every carrier is on or beside the defect, and the spin on the Co changes in both steps with no bond between anions made or broken, so its mean needn't be the difference of the mean levels. A carrier counts as spread if under about half of it lies in a sphere of 15 atoms' volume. So small a cell can't hold a shallow, hydrogen-like state. A state with no unpaired electron is spin-restricted. Each method has its own state of each charge, which is the lowest that it found, except that one with a spread carrier has to be 0.7 eV lower to count, and one with a carrier trapped elsewhere 0.5 eV. Charges that weren't tried can be lower, as the film itself can trap further carriers. A bond is any contact within 0.45 Å of the covalent radii's sum that no third atom bridges at over 80°. Formation energies have the Fermi level at the method's own valence edge, and exchange atoms with fcc Co and bcc Ta. They leave out what the glass itself gained, where undoing the defect shows a gain. If the Co held all the change, its formal valence would be the charge plus 5. An atom's spin or share is that in its Voronoi cell.", "charges_tried": ["0", "−1", "−2", "−3", "−4"], "site": "2 of 6", "place_angstrom": [5.98, 8.61, 1.94], "bonds_of_the_Ta_that_was_there_in_r2scan": "O at 1.83, O at 1.90, O at 1.94, O at 1.99, O at 2.10, O at 2.33 Å", "the_host_cells_atoms_by_number_of_bonds_in_r2scan": {"O": {"2": 39, "3": 36}, "Ta": {"5": 3, "6": 19, "7": 7, "8": 1}}, "structure_before_relaxing_made_from_the_r2scan_host": {"lattice_angstrom": [[10.972, 0.326, 0.178], [0.326, 10.692, 0.306], [0.178, 0.302, 11.403]], "positions_angstrom": {"O1": [9.12, 1.11, 5.41], "O2": [6.64, 9.66, 9.04], "O3": [6.94, 6.23, 7.43], "O4": [2.41, 11.3, 6.2], "O5": [-0.69, 6.85, 5.86], "O6": [0.71, 10.57, 8.87], "O7": [4.7, 2.61, 10.35], "O8": [5.0, 7.22, 8.99], "O9": [5.05, 10.96, 4.93], "O10": [4.13, 5.21, 5.41], "O11": [1.78, 2.2, 9.85], "O12": [7.24, 2.14, 0.61], "O13": [6.12, 8.64, 3.87], "O14": [2.3, 6.56, 7.61], "O15": [3.1, 6.68, 10.69], "O16": [1.21, -0.17, 0.06], "O17": [9.2, 5.9, 4.28], "O18": [11.85, 8.94, 10.78], "O19": [10.72, 2.73, 11.84], "O20": [6.11, 3.66, 3.48], "O21": [3.36, 7.73, 4.37], "O22": [10.75, 1.38, 3.61], "O23": [0.74, 7.41, 3.54], "O24": [1.09, 4.45, 0.43], "O25": [10.9, 8.22, 8.24], "O26": [6.83, 5.93, 4.72], "O27": [7.34, 10.65, 6.46], "O28": [9.76, 2.86, 9.66], "O29": [2.49, 4.42, 9.53], "O30": [5.36, 8.13, 11.57], "O31": [5.08, 6.54, 2.51], "O32": [4.83, 9.87, 7.11], "O33": [9.37, 0.71, 1.64], "O34": [8.5, 4.32, 6.14], "O35": [7.92, 8.31, 6.05], "O36": [9.06, 9.84, 4.25], "O37": [0.17, 4.16, 8.31], "O38": [1.68, 2.04, 1.8], "O39": [10.62, 2.53, 6.91], "O40": [9.73, 5.13, 11.0], "O41": [7.64, 4.14, 8.94], "O42": [5.32, 7.67, 6.09], "O43": [-1.21, 10.54, 10.7], "O44": [2.3, 7.06, 1.43], "O45": [9.37, 5.84, 7.84], "O46": [1.03, 5.11, 5.94], "O47": [9.27, 8.24, 10.52], "O48": [0.05, 4.51, 2.79], "O49": [8.17, 2.11, 7.61], "O50": [3.13, 0.96, 8.37], "O51": [4.05, 9.06, 2.14], "O52": [7.53, 6.54, 10.31], "O53": [1.52, 9.93, 2.88], "O54": [2.13, 5.14, 3.78], "O55": [3.35, 3.11, 3.4], "O56": [2.87, 3.1, 7.06], "O57": [10.34, 6.9, 1.13], "O58": [4.72, 1.64, 1.7], "O59": [1.23, 2.74, 4.7], "O60": [5.44, 5.37, 10.97], "O61": [3.26, 9.29, 9.56], "O62": [6.61, 10.23, 1.36], "O63": [3.38, 4.55, 1.39], "O64": [5.05, 10.72, 10.9], "O65": [4.38, 2.5, 5.35], "O66": [4.72, 4.62, 8.47], "O67": [7.19, 1.25, 9.94], "O68": [7.52, 7.62, 1.45], "O69": [7.94, 5.13, 1.75], "O70": [11.21, 10.17, 6.13], "O71": [0.66, 6.06, 9.71], "O72": [6.82, 1.14, 3.43], "O73": [8.72, 3.01, 3.49], "O74": [9.09, 10.19, 8.16], "O75": [5.35, 1.66, 7.69], "Ta76": [2.46, 8.34, 2.86], "Ta77": [4.45, 6.31, 12.17], "Ta78": [7.82, 4.61, 3.48], "Ta79": [5.12, 9.08, 9.89], "Ta80": [0.24, 5.82, 4.24], "Ta81": [0.33, 6.09, 7.58], "Ta82": [2.77, 3.79, 5.21], "Ta83": [0.95, 6.64, -0.04], "Ta84": [8.39, 6.34, 6.15], "Ta85": [1.78, 3.88, 2.24], "Ta86": [0.42, 0.71, 1.55], "Ta87": [5.6, 1.16, 0.05], "Ta88": [11.29, 4.23, 10.46], "Ta89": [8.83, 1.56, -0.27], "Ta90": [9.37, 9.85, 6.15], "Ta91": [8.78, 6.74, 11.74], "Ta92": [8.68, 1.03, 3.46], "Ta93": [0.26, 1.14, 5.36], "Ta94": [10.26, 9.46, 9.58], "Ta95": [5.11, 2.06, 3.51], "Ta96": [3.45, 2.87, 8.94], "Ta97": [7.32, 11.47, 8.37], "Ta98": [3.45, 6.04, 8.92], "Ta99": [6.5, 5.53, 9.11], "Ta100": [6.09, 9.38, 5.7], "Ta101": [3.84, 0.93, 6.44], "Ta102": [4.97, 6.63, 4.59], "Ta103": [2.15, 10.82, 9.91], "Ta104": [9.28, 3.69, 7.79], "Co105": [5.98, 8.61, 1.94]}}, "gap_in_hse06_ev": 4.84, "gap_in_r2scan_ev": 3.73, "levels": [{"charges": "0/−1", "above_valence_edge_in_hse06_ev": 1.96, "below_conduction_edge_in_hse06_ev": 2.88, "above_valence_edge_in_r2scan_ev": 0.67, "notes_on_hse06": ["Here the spin changes on the atoms beside the Co, and hardly on the Co itself."]}, {"charges": "−1/−2", "above_valence_edge_in_hse06_ev": 1.43, "below_conduction_edge_in_hse06_ev": 3.42, "above_valence_edge_in_r2scan_ev": 1.12, "notes_on_hse06": ["Here the spin changes on the atoms beside the Co, and hardly on the Co itself."]}, {"charges": "−2/−3", "above_valence_edge_in_hse06_ev": 2.6, "below_conduction_edge_in_hse06_ev": 2.24, "above_valence_edge_in_r2scan_ev": 2.19}, {"charges": "−3/−4", "above_valence_edge_in_hse06_ev": 4.87, "below_conduction_edge_in_hse06_ev": -0.03, "above_valence_edge_in_r2scan_ev": 3.95, "notes_on_hse06": ["Here it lies above the conduction edge, so charge −4 is at best metastable.", "Here a carrier lies mainly on the film's atoms beyond the defect's first neighbours at charge −4, in a trap that the film has anyway or that the defect made."]}, {"charges": "0/−2", "above_valence_edge_in_hse06_ev": 1.69, "below_conduction_edge_in_hse06_ev": 3.15, "above_valence_edge_in_r2scan_ev": 0.89}], "vertical_levels": [{"from_charge": "0", "to_charge": "−1", "above_valence_edge_in_hse06_ev": 3.2, "below_conduction_edge_in_hse06_ev": 1.64}, {"from_charge": "−1", "to_charge": "−2", "above_valence_edge_in_hse06_ev": 2.87, "below_conduction_edge_in_hse06_ev": 1.97}, {"from_charge": "−2", "to_charge": "−1", "above_valence_edge_in_hse06_ev": 0.33, "below_conduction_edge_in_hse06_ev": 4.51}, {"from_charge": "−2", "to_charge": "−3", "above_valence_edge_in_hse06_ev": 3.75, "below_conduction_edge_in_hse06_ev": 1.09}, {"from_charge": "−3", "to_charge": "−2", "above_valence_edge_in_hse06_ev": 1.67, "below_conduction_edge_in_hse06_ev": 3.17}], "states_in_hse06": [{"charge": "0", "unpaired_electrons": 4, "carriers": "on or beside the defect", "lowest_of_the_charges_tried_at_fermi_levels": "below 1.69 eV", "formation_energy_in_r2scan_ev": 9.53, "bonds_of_the_added_Co": "O at 1.83, O at 1.88, O at 1.99, O at 2.06, O at 2.07, O at 2.19 Å", "new_bonds_between_anions": ["O62–O64 at 1.46 Å"], "atoms_with_most_spin": [{"atom": "Co105", "spin": 3.2}, {"atom": "O68", "spin": 0.24, "from_the_added_atom_angstrom": 1.8, "bonds": "Co at 1.83, Ta at 1.87 Å"}, {"atom": "O51", "spin": 0.18, "from_the_added_atom_angstrom": 1.9, "bonds": "Ta at 1.85, Co at 1.88 Å"}], "other_minima": [{"uncorrected_energy_over_this_in_hse06_ev": 1.05, "unpaired_electrons": 2}, {"uncorrected_energy_over_this_in_hse06_ev": 1.09, "unpaired_electrons": 4}, {"uncorrected_energy_over_this_in_hse06_ev": 1.31, "unpaired_electrons": 2}], "unpaired_electrons_tried_in_either_method": [0, 2, 4], "starts": {"HSE06": 7, "r²SCAN": 20}, "largest_force_ev_per_angstrom": 0.036, "relaxed_positions_of_atoms_that_moved_over_0.15_angstrom": {"O61": [3.42, 9.49, 9.82], "O62": [6.24, 10.13, 0.87], "O64": [5.33, 10.61, 11.32], "Ta79": [5.17, 8.9, 9.89], "Ta87": [5.68, 1.37, 0.09], "Ta88": [11.16, 4.3, 10.5], "Ta91": [8.67, 6.89, 11.81], "Co105": [5.83, 8.41, 1.95]}}, {"charge": "−1", "unpaired_electrons": 5, "carriers": "on or beside the defect", "formation_energy_in_r2scan_ev": 10.21, "correction_included_in_hse06_ev": 0.18, "bonds_of_the_added_Co": "O at 1.83, O at 1.89, O at 1.90, O at 1.97, O at 2.11, O at 2.33 Å", "atoms_with_most_spin": [{"atom": "Co105", "spin": 3.23}, {"atom": "O62", "spin": 0.91, "from_the_added_atom_angstrom": 1.9, "bonds": "Co at 1.89, Ta at 2.04 Å"}, {"atom": "O68", "spin": 0.23, "from_the_added_atom_angstrom": 1.8, "bonds": "Co at 1.83, Ta at 1.86 Å"}, {"atom": "O51", "spin": 0.17, "from_the_added_atom_angstrom": 1.9, "bonds": "Ta at 1.84, Co at 1.90 Å"}], "other_minima": [{"uncorrected_energy_over_this_in_hse06_ev": 0.33, "unpaired_electrons": 3}, {"uncorrected_energy_over_this_in_hse06_ev": 0.42, "unpaired_electrons": 3}, {"uncorrected_energy_over_this_in_hse06_ev": 0.54, "unpaired_electrons": 1}, {"uncorrected_energy_over_this_in_hse06_ev": 2.73, "unpaired_electrons": 5, "carriers": "some trapped elsewhere in the film"}], "unpaired_electrons_tried_in_either_method": [1, 3, 5], "starts": {"HSE06": 5, "r²SCAN": 18}, "largest_force_ev_per_angstrom": 0.048, "relaxed_positions_of_atoms_that_moved_over_0.15_angstrom": {"Ta91": [8.67, 6.86, 11.82]}}, {"charge": "−2", "unpaired_electrons": 4, "carriers": "on or beside the defect", "lowest_of_the_charges_tried_at_fermi_levels": "above 1.69 eV and below 2.60 eV", "formation_energy_in_r2scan_ev": 11.32, "correction_included_in_hse06_ev": 0.48, "bonds_of_the_added_Co": "O at 1.76, O at 1.95, O at 1.95, O at 2.01, O at 2.09 Å", "atoms_with_most_spin": [{"atom": "Co105", "spin": 3.19}, {"atom": "O62", "spin": 0.34, "from_the_added_atom_angstrom": 1.8, "bonds": "Co at 1.76, Ta at 1.92 Å"}, {"atom": "O51", "spin": 0.11, "from_the_added_atom_angstrom": 1.9, "bonds": "Ta at 1.81, Co at 1.95 Å"}], "other_minima": [{"uncorrected_energy_over_this_in_hse06_ev": 0.37, "unpaired_electrons": 0}, {"uncorrected_energy_over_this_in_hse06_ev": 0.44, "unpaired_electrons": 2}], "unpaired_electrons_tried_in_either_method": [0, 2, 4], "starts": {"HSE06": 3, "r²SCAN": 17}, "largest_force_ev_per_angstrom": 0.021, "relaxed_positions_of_atoms_that_moved_over_0.15_angstrom": {"Ta91": [8.67, 6.91, 11.84], "Co105": [5.9, 8.74, 1.89]}}, {"charge": "−3", "unpaired_electrons": 3, "carriers": "on or beside the defect", "lowest_of_the_charges_tried_at_fermi_levels": "above 2.60 eV", "formation_energy_in_r2scan_ev": 13.51, "correction_included_in_hse06_ev": 0.93, "bonds_of_the_added_Co": "O at 1.94, O at 1.96, O at 2.02, O at 2.06, O at 2.22 Å", "atoms_with_most_spin": [{"atom": "Co105", "spin": 2.74}], "unpaired_electrons_tried_in_either_method": [1, 3], "starts": {"HSE06": 2, "r²SCAN": 13}, "largest_force_ev_per_angstrom": 0.019, "relaxed_positions_of_atoms_that_moved_over_0.15_angstrom": {"O13": [5.99, 8.58, 4.0], "O53": [1.39, 9.88, 2.84], "Ta87": [5.69, 1.05, 0.14], "Ta91": [8.71, 6.87, 11.81]}}, {"charge": "−4", "unpaired_electrons": 4, "carriers": "some trapped elsewhere in the film", "formation_energy_in_r2scan_ev": 17.46, "correction_included_in_hse06_ev": 1.51, "bonds_of_the_added_Co": "O at 1.95, O at 1.97, O at 2.01, O at 2.06, O at 2.22 Å", "atoms_with_most_spin": [{"atom": "Co105", "spin": 2.74}, {"atom": "Ta82", "spin": 0.47, "from_the_added_atom_angstrom": 6.6, "bonds": "O at 1.96, O at 2.00, O at 2.04, O at 2.05, O at 2.08, O at 2.15, O at 2.27 Å"}, {"atom": "Ta101", "spin": 0.11, "from_the_added_atom_angstrom": 5.9, "bonds": "O at 1.90, O at 1.93, O at 2.00, O at 2.08, O at 2.09, O at 2.14, O at 2.25 Å"}], "other_minima": [{"uncorrected_energy_over_this_in_hse06_ev": 0.23, "unpaired_electrons": 2}], "unpaired_electrons_tried_in_either_method": [0, 2, 4], "starts": {"HSE06": 3, "r²SCAN": 16}, "largest_force_ev_per_angstrom": 0.018, "relaxed_positions_of_atoms_that_moved_over_0.15_angstrom": {"O13": [5.98, 8.65, 4.0], "O32": [4.74, 9.98, 7.02], "O53": [1.38, 9.86, 2.82], "O65": [4.61, 2.64, 5.4], "Ta87": [5.69, 1.05, 0.17], "Ta91": [8.72, 6.89, 11.81], "Ta101": [3.81, 1.09, 6.36]}}]}